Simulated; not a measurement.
{"formula": "Ru3Al2Si3", "space_group": "P-1", "property": "point defect", "of": {"defect": "V on Ru's site", "site": ["Ru", "2i", 0.0399, 0.2886, 0.4217]}, "method": {"name": "HSE06 supercell at one k-point, with the atoms held where r²SCAN left them after a search in PBEsol, and corrected for its size", "program": "VASP 6.6.1, with our DFT code for the band gap and the permittivities, and pydefect 0.10.1 for the correction", "known_error": "Twelve levels of V to Ni in five semiconductors, none an oxide or halide, lay 0.2 eV too near the valence band on average and up to 0.75."}, "notes": ["Charges from +3 to −3 were calculated, in a supercell of 80 atoms whose images lie 10.5 Å apart. There, at one mean-value k-point, away from Γ, VASP relaxed 39 defect structures with PBEsol, and then, with r²SCAN, the best at each charge that the defect held. A relaxation stops, often at its first step in the second functional, once it is predicted to gain under 4 meV more in the first or 8 meV in the second, and that gain is counted. One that runs out of steps may have up to 50 meV left. The size correction (after Kumagai and Oba) uses a static permittivity of 35 to 43 by axis, from our DFT code's perturbation theory with r²SCAN. That functional gives this crystal a direct gap of only 0.19 eV, so the permittivity is a rough one, from a coarse k-mesh that avoids the points of high symmetry. Of three sites it is on the one that is lowest at a charge of +3, by 0.18 and 0.92 eV in PBEsol. Its other charges were started only there, and on another site its levels may differ.", "VASP then ran HSE06 on five of the defect's structures and on the perfect cell, with the atoms held. Those are the states that were stable in r²SCAN or might become so, with any other spin that lay lowest in PBEsol but that neither of the two could hold, and the hybrid hasn't tested any other charge. The valence-band top is the perfect cell's highest level, moved by r²SCAN's step from its k-point to the true top, and the gap of 0.6 eV is HSE06's by our DFT code.", "Where V has a partly filled d or f shell, its levels are less sure, since its structures and spins come from semilocal functionals, and a hybrid too can misplace such a shell.", "Only the nearest neighbours are listed, so longer bonds may be left out.", "The remaining notes are on the crystal's structure and ground state.", "In an intermetallic compound, boride, carbide or silicide of a transition metal, the gap in r²SCAN can be too wide as well as too narrow."], "caution": "Some of these results are doubtful; see the notes after them.", "values": {"host_band_gap_eV": 0.6, "stable_charges": [0, -1, -2, -3], "transition_levels": [{"charges": "0/-1", "above_valence_band_eV": null, "below_conduction_band_eV": null}, {"charges": "-1/-2", "above_valence_band_eV": null, "below_conduction_band_eV": null}, {"charges": "-2/-3", "above_valence_band_eV": 0.27, "below_conduction_band_eV": 0.33}]}, "structure": {"cell": {"a": 4.756, "b": 6.635, "c": 7.817, "alpha": 102.7, "beta": 106.35, "gamma": 100.59}, "sites": [["Ru", "2i", 0.0399, 0.2886, 0.4217], ["Ru", "2i", 0.1372, 0.32, 0.0571], ["Ru", "2i", 0.3683, 0.0269, 0.2343], ["Al", "2i", 0.048, 0.643, 0.2681], ["Al", "2i", 0.4219, 0.6749, 0.0592], ["Si", "2i", 0.1891, 0.9771, 0.8884], ["Si", "2i", 0.2657, 0.0253, 0.5227], ["Si", "2i", 0.4589, 0.5848, 0.6484]], "relaxed_in": "r²SCAN", "starting_structure": "a guess, made by putting other elements into another crystal's structure, and relaxing or resizing it with learned potentials"}, "ground_state": {"method": "r²SCAN", "program": "our DFT code", "energy_above_hull_meV_per_atom": 0, "magnetic_order": "none"}, "notes_on_the_results": {"notes": ["A carrier that is widely spread in r²SCAN isn't shown to be localised in the hybrid. In so small a cell its exchange with itself and the size correction then make its level too deep, so that isn't settled. In our tests such acceptors came out 0.15 to 0.35 eV deeper than measured.", "As the Fermi level rises through the gap, the defect's charge goes from 0 to −1, then −2, then −3. (0/−1) isn't settled, and came out 0.07 eV above the valence-band top and 0.53 eV below the conduction-band bottom. (−1/−2) isn't settled, and came out 0.12 eV above the valence-band top and 0.48 eV below the conduction-band bottom. (−2/−3) lies 0.27 eV above the valence-band top and 0.33 eV below the conduction-band bottom. No positive state was found to be stable in the gap.", "Counting from the valence-band top, the study from r²SCAN's energies, in the same gap, has (0/−1) not settled; (−1/−2) not settled; (−2/−3) at 0.32 eV. Not all of that study's levels are settled.", "At a charge of 0, with three unpaired electrons and 65% of the atoms' spin on one V, it has 6 Si at 2.44 to 2.62 Å, 2 Al at 2.64 to 2.77 Å and 3 Ru at 2.87 to 2.94 Å, where Ru had 6 Si at 2.38 to 2.63 Å, 2 Al at 2.53 to 2.87 Å and 3 Ru at 2.94 to 3.06 Å. At a charge of −1, with two unpaired electrons and 60% of the atoms' spin on one V, it has 6 Si at 2.38 to 2.59 Å, 2 Al at 2.59 to 2.78 Å and 1 Ru at 2.87 Å, where Ru had 6 Si at 2.38 to 2.63 Å, 2 Al at 2.53 to 2.87 Å and 1 Ru at 2.94 Å. At a charge of −2, with one unpaired electron and 58% of the atoms' spin on one V, it has 6 Si at 2.35 to 2.58 Å and 2 Al at 2.56 to 2.78 Å, where Ru had 6 Si at 2.38 to 2.63 Å and 2 Al at 2.53 to 2.87 Å. At a charge of −3, it has 6 Si at 2.35 to 2.55 Å and 2 Al at 2.55 to 2.77 Å, where Ru had 6 Si at 2.38 to 2.63 Å and 2 Al at 2.53 to 2.87 Å."]}, "run_times": {"this_property": ["Our DFT code, r²SCAN single point (16 atoms, 45 k-points): 10 s on 4 vCPUs (AMD EPYC).", "Our DFT code, HSE06 single point with band energies, 2 runs (16 atoms, 72 k-points): 4.1 min (bands at 5 k-points) and 4.9 min (bands at 7 k-points) on 16 vCPUs (AMD EPYC).", "Our DFT code, r²SCAN single point with band energies (16 atoms, 96 k-points, bands at 4 k-points): 7 s on 16 vCPUs (AMD EPYC).", "Our DFT code, r²SCAN DFPT permittivity and Born charges with their ground state (16 atoms, 45 k-points): 2.4 min on 16 vCPUs (AMD EPYC).", "Our DFT code, r²SCAN DFPT Γ-point phonons with their ground state (16 atoms, 45 k-points): 44 s on 16 vCPUs (AMD EPYC).", "pydefect, finite-size charge corrections, 45 runs: 2 to 4 s each on 4 vCPUs (AMD EPYC), summing to 2.1 min.", "Its runs, timed or not, include those on the perfect crystal, and the semilocal search for the defect's structures."]}}